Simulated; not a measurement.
{"formula": "CoNi5Al6", "space_group": "Cmmm", "property": "electric field gradients and quadrupole couplings", "method": {"name": "r²SCAN", "program": "our DFT code", "known_error": "In our tests on 74 crystals, none a known magnet or with a U, 83 quadrupole couplings lay typically 10% from the measured ones, but small ones can be far off, and in four salts with nearly degenerate d orbitals Fe's Mössbauer splittings were mostly 1.6 to 3 times too large."}, "notes": ["The gradients are for atoms at rest. Vzz is the tensor's principal value of largest size. A coupling is the size of eQVzz/h, for the isotope's tabulated quadrupole moment Q (Stone, IAEA, INDC(NDS)-0833, 2021). A site's number counts its element's sites in the structure's order.", "The gradients are those of the magnetic state, whose order, uneven filling of the orbitals or slight distortion can give a site a gradient or an asymmetry that the structure's symmetry forbids. Where it makes a site's atoms differ, the largest is given. An NQR line leaves out the hyperfine field of that order, which would split it.", "The remaining notes are on the crystal's structure and ground state.", "r²SCAN puts the magnetic metals Cr, Fe and Co too low in energy beside many of their compounds, so one that has been made can seem unstable, most of all where that element is among its competing phases.", "r²SCAN can give a metal moments that are too large, or that the real one lacks, and can choose the wrong order."], "caution": "Some of these results are doubtful; see the notes after them.", "structure": {"cell": {"a": 4.051, "b": 12.144, "c": 5.728}, "sites": [["Co", "2a", 0, 0, 0], ["Ni", "2d", 0, 0, 0.5], ["Ni", "4i", 0, 0.3329, 0], ["Ni", "4j", 0, 0.3321, 0.5], ["Al", "4l", 0, 0.5, 0.2498], ["Al", "8n", 0, 0.1662, 0.2498]], "relaxed_in": "r²SCAN", "starting_structure": "a calculated one from the Alexandria database"}, "values": {"sites": {"Co": {"Vzz_1e21_V_per_m2": 0.71, "asymmetry": 0.1, "isotope": "59Co", "quadrupole_coupling_size_MHz": 7.23, "highest_NQR_line_MHz": 1.55}, "Ni1": {"Vzz_1e21_V_per_m2": null}, "Ni2": {"Vzz_1e21_V_per_m2": 0.33, "asymmetry": 0.2, "isotope": "61Ni", "quadrupole_coupling_size_MHz": 1.28, "highest_NQR_line_MHz": 0.644}, "Ni3": {"Vzz_1e21_V_per_m2": null}, "Al1": {"Vzz_1e21_V_per_m2": -0.25, "asymmetry": 0.22, "Vzz_axis": "along a", "isotope": "27Al", "quadrupole_coupling_size_MHz": 0.901, "highest_NQR_line_MHz": 0.268}, "Al2": {"Vzz_1e21_V_per_m2": -0.18, "asymmetry": 0.29, "Vzz_axis": "along its bonds to Co and Ni", "isotope": "27Al", "quadrupole_coupling_size_MHz": 0.632, "highest_NQR_line_MHz": 0.187}}}, "ground_state": {"method": "r²SCAN", "program": "our DFT code", "energy_above_hull_meV_per_atom": 4, "magnetic_order": "antiferromagnetic"}, "notes_on_the_results": {"notes": ["In 10²¹ V/m², Vzz comes out as +0.28 (asymmetry 0.13) at Ni1 and −0.07 (asymmetry 0.69) at Ni3. That isn't given as a value, since it changes much with the k-points.", "By Löwdin's projections, Al1's p orbital along the axis of Vzz holds 0.83 electrons, and the two across it 0.82 each on average; Al2's p orbital along the axis of Vzz holds 0.82 electrons, and the two across it 0.83 each on average. These counts move charge from anions to cations, so they compare only between sites with like neighbours, and to about 0.03 electron. In our tests an imbalance of under 0.2 electron followed the gradient poorly.", "The gradient at Ni2 is less sure than the known error says. In our repeats of gradients over 0.3 × 10²¹ V/m² that passed our other checks, our DFT code's and VASP's sizes differed by over a quarter at 17 of 48 sites of Ni and 12 of 44 of Ir, against 4% of all others.", "At Co and Ni2, a coarser mesh of k-points may change the gradient by up to a quarter, or by 0.04 × 10²¹ V/m² where it is small."]}, "run_times": {"this_property": ["Our DFT code, r²SCAN single point with electric field gradients, 2 runs (24 atoms, spin-polarised): 86 s (324 k-points) and 2.1 min (672 k-points) on 16 vCPUs (AMD EPYC).", "Our DFT code, r²SCAN single point (24 atoms, 288 k-points, spin-polarised): 1.7 min on 16 vCPUs (AMD EPYC).", "Together these used 84 vCPU-minutes."]}}